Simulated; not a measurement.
{"material": "amorphous Zn₀.₉Sc₀.₁O₁.₀₅ on 4H-SiC", "family": "amorphous insulators on GaN and silicon carbide", "design": {"channel": "4H-SiC", "host": "Zn", "guest": "Sc", "share": 0.1, "nitrogen": 0}, "what": "one periodic stack of amorphous Zn₀.₉Sc₀.₁O₁.₀₅ and 4H-SiC(0001), with two interfaces", "formula": "Sc6Zn56C120H24O77Si120", "method": "Quenched from the melt with the learned potential PET-MAD, and partly relaxed in r²SCAN with the channel's inner planes held. The barriers use this stack's line-up, HSE06 edges for the channel, and dielectric-dependent PBE0 edges for the vibrating glass. The channel is two mirrored halves, whose backs are capped with hydrogen and face each other across a gap.", "check_against_measurements": {"summary": "Barriers for holes were compared with 18 photoemission values from three groups, mostly of simple oxides on GaN. A change of insulator within one group's values was 0.63 eV off, against 1.03 eV for predicting no change, but among the metal oxides alone it was hardly better than predicting no change. Barriers for electrons failed the same check (1.6 eV off, no better than no change), and oxynitrides, the interface's own dipole and the other properties are unchecked.", "properties": {"barrier for holes": {"bar": "missed, with an error in a change of 0.63 eV, where 0.5 was allowed and predicting no change gives 1.03", "least_change_taken_as_resolved": "0.65 eV"}}, "failed": {"barrier for electrons": "an error in a change of 1.63 eV, against a bar of 0.50 and 1.60 for predicting no change"}}, "known_limit": "Against 12 measured cases on GaN and SiC, ten of this method's conduction edges were within about 0.8 eV, as often high as low. MgO's was about 3 eV too low, and that of an oxide of Al and Ti 1.5 eV too high. So a change in the barrier for electrons between insulators was no better than predicting none.", "caveats": ["By our own rule, a cell is partly crystallised if its cations' strongest Bragg peak is over half a perfect crystal's. Glassy ones have 0.15 to 0.4 of it, and some lie between.", "The hybrid's gaps of these glasses can miss those of real films by about 2 eV either way. Silica's is 9.9 eV against a measured 8.9 (Afanas'ev and Stesmans, 2000), and MgO's barriers on GaN are 2.3 eV for holes and 0.1 for electrons, against a measured 1.2 and 2.8 (Supardan and colleagues, 2019)."], "quench_ps": 14.4, "partly_crystallised": false, "strongest_bragg_peak_of_the_cations": 0.317, "barriers_ev": {"electrons": -1.815, "holes": 1.832}, "r2scan_gap_at_one_k_point_ev": 1.265, "largest_force_left_ev_angstrom": 0.057, "structure_from_learned_potential": {"lattice_angstrom": [[9.228, 5.328, 0.0], [-9.228, 5.328, 0.0], [0.0, 0.0, 47.645]], "sites_fractional": [["Si", 0.0018, 0.5024, 0.5753], ["Si", 0.17, 0.8375, 0.5753], ["Si", 0.0008, 0.0017, 0.5744], ["Si", 0.1691, 0.3362, 0.575], ["Si", 0.3341, 0.6708, 0.5751], ["Si", 0.3353, 0.169, 0.5762], ["Si", 0.5004, 0.5038, 0.5765], ["Si", 0.6692, 0.8371, 0.5761], ["Si", 0.5032, 0.0056, 0.5757], ["Si", 0.6698, 0.3386, 0.5761], ["Si", 0.8336, 0.6699, 0.5755], ["Si", 0.8339, 0.1691, 0.5756], ["C", 0.1676, 0.6695, 0.562], ["C", 0.3363, 0.0034, 0.5622], ["C", 0.1684, 0.1691, 0.5621], ["C", 0.3345, 0.5033, 0.5623], ["C", 0.5024, 0.8374, 0.5626], ["C", 0.5014, 0.3371, 0.563], ["C", 0.6669, 0.6695, 0.5625], ["C", 0.8341, 0.0026, 0.5621], ["C", 0.6687, 0.1706, 0.5623], ["C", 0.8357, 0.504, 0.5622], ["C", 0.0016, 0.8354, 0.5621], ["C", 0.0013, 0.3351, 0.5623], ["Si", 0.1666, 0.6671, 0.5224], ["Si", 0.334, 0.0007, 0.5226], ["Si", 0.1671, 0.1671, 0.5225], ["Si", 0.3336, 0.5005, 0.5226], ["Si", 0.5005, 0.8341, 0.5227], ["Si", 0.5002, 0.334, 0.523], ["Si", 0.6665, 0.667, 0.5227], ["Si", 0.8331, 0.0003, 0.5225], ["Si", 0.6668, 0.1673, 0.5226], ["Si", 0.8336, 0.5006, 0.5226], ["Si", 0.0002, 0.8334, 0.5225], ["Si", 0.0, 0.3334, 0.5225], ["C", 0.1667, 0.5, 0.5092], ["C", 0.3333, 0.8333, 0.5092], ["C", 0.1667, 1.0, 0.5092], ["C", 0.3333, 0.3333, 0.5092], ["C", 0.5, 0.6667, 0.5092], ["C", 0.5, 0.1667, 0.5092], ["C", 0.6667, 0.5, 0.5092], ["C", 0.8333, 0.8333, 0.5092], ["C", 0.6667, 1.0, 0.5092], ["C", 0.8333, 0.3333, 0.5092], ["C", 0.0, 0.6667, 0.5092], ["C", 0.0, 0.1667, 0.5092], ["Si", 0.1667, 0.5, 0.4695], ["Si", 0.3333, 0.8333, 0.4695], ["Si", 0.1667, 1.0, 0.4695], ["Si", 0.3333, 0.3333, 0.4695], ["Si", 0.5, 0.6667, 0.4695], ["Si", 0.5, 0.1667, 0.4695], ["Si", 0.6667, 0.5, 0.4695], ["Si", 0.8333, 0.8333, 0.4695], ["Si", 0.6667, 1.0, 0.4695], ["Si", 0.8333, 0.3333, 0.4695], ["Si", 0.0, 0.6667, 0.4695], ["Si", 0.0, 0.1667, 0.4695], ["C", 0.1667, 0.6667, 0.4562], ["C", 0.3333, 0.0, 0.4562], ["C", 0.1667, 0.1667, 0.4562], ["C", 0.3333, 0.5, 0.4562], ["C", 0.5, 0.8333, 0.4562], ["C", 0.5, 0.3333, 0.4562], ["C", 0.6667, 0.6667, 0.4562], ["C", 0.8333, 0.0, 0.4562], ["C", 0.6667, 0.1667, 0.4562], ["C", 0.8333, 0.5, 0.4562], ["C", 0.0, 0.8333, 0.4562], ["C", 0.0, 0.3333, 0.4562], ["Si", 0.1667, 0.6667, 0.4166], ["Si", 0.3333, 0.0, 0.4166], ["Si", 0.1667, 0.1667, 0.4166], ["Si", 0.3333, 0.5, 0.4166], ["Si", 0.5, 0.8333, 0.4166], ["Si", 0.5, 0.3333, 0.4166], ["Si", 0.6667, 0.6667, 0.4166], ["Si", 0.8333, 0.0, 0.4166], ["Si", 0.6667, 0.1667, 0.4166], ["Si", 0.8333, 0.5, 0.4166], ["Si", 0.0, 0.8333, 0.4166], ["Si", 0.0, 0.3333, 0.4166], ["C", 1.0, 0.5, 0.4035], ["C", 0.1667, 0.8333, 0.4035], ["C", 0.0, 0.0, 0.4035], ["C", 0.1667, 0.3333, 0.4035], ["C", 0.3333, 0.6667, 0.4035], ["C", 0.3333, 0.1667, 0.4035], ["C", 0.5, 0.5, 0.4035], ["C", 0.6667, 0.8333, 0.4035], ["C", 0.5, 1.0, 0.4035], ["C", 0.6667, 0.3333, 0.4035], ["C", 0.8333, 0.6667, 0.4035], ["C", 0.8333, 0.1667, 0.4035], ["Si", 1.0, 0.5, 0.3638], ["Si", 0.1667, 0.8333, 0.3638], ["Si", 0.0, 0.0, 0.3638], ["Si", 0.1667, 0.3333, 0.3638], ["Si", 0.3333, 0.6667, 0.3638], ["Si", 0.3333, 0.1667, 0.3638], ["Si", 0.5, 0.5, 0.3638], ["Si", 0.6667, 0.8333, 0.3638], ["Si", 0.5, 1.0, 0.3638], ["Si", 0.6667, 0.3333, 0.3638], ["Si", 0.8333, 0.6667, 0.3638], ["Si", 0.8333, 0.1667, 0.3638], ["C", 0.1667, 0.6667, 0.3506], ["C", 0.3333, 0.0, 0.3506], ["C", 0.1667, 0.1667, 0.3506], ["C", 0.3333, 0.5, 0.3506], ["C", 0.5, 0.8333, 0.3506], ["C", 0.5, 0.3333, 0.3506], ["C", 0.6667, 0.6667, 0.3506], ["C", 0.8333, 0.0, 0.3506], ["C", 0.6667, 0.1667, 0.3506], ["C", 0.8333, 0.5, 0.3506], ["C", 0.0, 0.8333, 0.3506], ["C", 0.0, 0.3333, 0.3506], ["H", 0.1667, 0.6667, 0.3281], ["H", 0.3333, 0.0, 0.3281], ["H", 0.1667, 0.1667, 0.3281], ["H", 0.3333, 0.5, 0.3281], ["H", 0.5, 0.8333, 0.3281], ["H", 0.5, 0.3333, 0.3281], ["H", 0.6667, 0.6667, 0.3281], ["H", 0.8333, 0.0, 0.3281], ["H", 0.6667, 0.1667, 0.3281], ["H", 0.8333, 0.5, 0.3281], ["H", 0.0, 0.8333, 0.3281], ["H", 0.0, 0.3333, 0.3281], ["Si", 0.9931, 0.4996, 0.0004], ["Si", 0.1637, 0.8325, 0.9997], ["Si", 0.9936, 0.0002, 0.9999], ["Si", 0.1639, 0.3332, 0.0006], ["Si", 0.3277, 0.6657, 0.0008], ["Si", 0.3276, 0.1654, 0.9999], ["Si", 0.4989, 0.5041, 0.0001], ["Si", 0.6665, 0.8359, 1.0], ["Si", 0.496, 0.9997, 0.998], ["Si", 0.6626, 0.3317, 0.9989], ["Si", 0.8321, 0.6666, 0.9998], ["Si", 0.8313, 0.1669, 0.9978], ["C", 0.1625, 0.6664, 0.0134], ["C", 0.3305, 0.0001, 0.0126], ["C", 0.1629, 0.166, 0.0132], ["C", 0.3316, 0.5009, 0.0135], ["C", 0.4964, 0.8332, 0.0123], ["C", 0.4957, 0.3338, 0.0123], ["C", 0.6655, 0.6681, 0.0131], ["C", 0.8301, 0.0013, 0.0133], ["C", 0.6633, 0.1654, 0.0119], ["C", 0.8278, 0.4981, 0.0134], ["C", 0.9984, 0.8344, 0.0129], ["C", 0.9971, 0.3338, 0.0128], ["Si", 0.1659, 0.6667, 0.0529], ["Si", 0.3331, 0.0001, 0.0525], ["Si", 0.166, 0.1664, 0.0528], ["Si", 0.3333, 0.5003, 0.053], ["Si", 0.4996, 0.8338, 0.0524], ["Si", 0.4993, 0.3334, 0.0524], ["Si", 0.6666, 0.6669, 0.0527], ["Si", 0.8328, 0.0004, 0.0526], ["Si", 0.6662, 0.1663, 0.0519], ["Si", 0.8321, 0.4992, 0.0527], ["Si", 0.9998, 0.8336, 0.0526], ["Si", 0.999, 0.333, 0.0525], ["C", 0.1667, 0.5, 0.0659], ["C", 0.3333, 0.8333, 0.0659], ["C", 0.1667, 1.0, 0.0659], ["C", 0.3333, 0.3333, 0.0659], ["C", 0.5, 0.6667, 0.0659], ["C", 0.5, 0.1667, 0.0659], ["C", 0.6667, 0.5, 0.0659], ["C", 0.8333, 0.8333, 0.0659], ["C", 0.6667, 1.0, 0.0659], ["C", 0.8333, 0.3333, 0.0659], ["C", 0.0, 0.6667, 0.0659], ["C", 0.0, 0.1667, 0.0659], ["Si", 0.1667, 0.5, 0.1057], ["Si", 0.3333, 0.8333, 0.1057], ["Si", 0.1667, 1.0, 0.1057], ["Si", 0.3333, 0.3333, 0.1057], ["Si", 0.5, 0.6667, 0.1057], ["Si", 0.5, 0.1667, 0.1057], ["Si", 0.6667, 0.5, 0.1057], ["Si", 0.8333, 0.8333, 0.1057], ["Si", 0.6667, 1.0, 0.1057], ["Si", 0.8333, 0.3333, 0.1057], ["Si", 0.0, 0.6667, 0.1057], ["Si", 0.0, 0.1667, 0.1057], ["C", 0.1667, 0.6667, 0.1189], ["C", 0.3333, 0.0, 0.1189], ["C", 0.1667, 0.1667, 0.1189], ["C", 0.3333, 0.5, 0.1189], ["C", 0.5, 0.8333, 0.1189], ["C", 0.5, 0.3333, 0.1189], ["C", 0.6667, 0.6667, 0.1189], ["C", 0.8333, 0.0, 0.1189], ["C", 0.6667, 0.1667, 0.1189], ["C", 0.8333, 0.5, 0.1189], ["C", 0.0, 0.8333, 0.1189], ["C", 0.0, 0.3333, 0.1189], ["Si", 0.1667, 0.6667, 0.1586], ["Si", 0.3333, 0.0, 0.1586], ["Si", 0.1667, 0.1667, 0.1586], ["Si", 0.3333, 0.5, 0.1586], ["Si", 0.5, 0.8333, 0.1586], ["Si", 0.5, 0.3333, 0.1586], ["Si", 0.6667, 0.6667, 0.1586], ["Si", 0.8333, 0.0, 0.1586], ["Si", 0.6667, 0.1667, 0.1586], ["Si", 0.8333, 0.5, 0.1586], ["Si", 0.0, 0.8333, 0.1586], ["Si", 0.0, 0.3333, 0.1586], ["C", 1.0, 0.5, 0.1716], ["C", 0.1667, 0.8333, 0.1716], ["C", 0.0, 0.0, 0.1716], ["C", 0.1667, 0.3333, 0.1716], ["C", 0.3333, 0.6667, 0.1716], ["C", 0.3333, 0.1667, 0.1716], ["C", 0.5, 0.5, 0.1716], ["C", 0.6667, 0.8333, 0.1716], ["C", 0.5, 1.0, 0.1716], ["C", 0.6667, 0.3333, 0.1716], ["C", 0.8333, 0.6667, 0.1716], ["C", 0.8333, 0.1667, 0.1716], ["Si", 1.0, 0.5, 0.2114], ["Si", 0.1667, 0.8333, 0.2114], ["Si", 0.0, 0.0, 0.2114], ["Si", 0.1667, 0.3333, 0.2114], ["Si", 0.3333, 0.6667, 0.2114], ["Si", 0.3333, 0.1667, 0.2114], ["Si", 0.5, 0.5, 0.2114], ["Si", 0.6667, 0.8333, 0.2114], ["Si", 0.5, 1.0, 0.2114], ["Si", 0.6667, 0.3333, 0.2114], ["Si", 0.8333, 0.6667, 0.2114], ["Si", 0.8333, 0.1667, 0.2114], ["C", 0.1667, 0.6667, 0.2246], ["C", 0.3333, 0.0, 0.2246], ["C", 0.1667, 0.1667, 0.2246], ["C", 0.3333, 0.5, 0.2246], ["C", 0.5, 0.8333, 0.2246], ["C", 0.5, 0.3333, 0.2246], ["C", 0.6667, 0.6667, 0.2246], ["C", 0.8333, 0.0, 0.2246], ["C", 0.6667, 0.1667, 0.2246], ["C", 0.8333, 0.5, 0.2246], ["C", 0.0, 0.8333, 0.2246], ["C", 0.0, 0.3333, 0.2246], ["H", 0.1667, 0.6667, 0.2471], ["H", 0.3333, 0.0, 0.2471], ["H", 0.1667, 0.1667, 0.2471], ["H", 0.3333, 0.5, 0.2471], ["H", 0.5, 0.8333, 0.2471], ["H", 0.5, 0.3333, 0.2471], ["H", 0.6667, 0.6667, 0.2471], ["H", 0.8333, 0.0, 0.2471], ["H", 0.6667, 0.1667, 0.2471], ["H", 0.8333, 0.5, 0.2471], ["H", 0.0, 0.8333, 0.2471], ["H", 0.0, 0.3333, 0.2471], ["O", 0.6749, 0.6975, 0.8663], ["O", 0.3582, 0.854, 0.6593], ["O", 0.4572, 0.0098, 0.7264], ["O", 0.201, 0.5218, 0.6581], ["Zn", 0.2045, 0.9964, 0.8852], ["O", 0.4904, 0.1625, 0.6663], ["Zn", 0.0041, 0.3427, 0.632], ["O", 0.9935, 0.5071, 0.966], ["O", 0.0606, 0.8891, 0.9134], ["Zn", 0.3331, 0.0073, 0.635], ["O", 0.0977, 0.2743, 0.8185], ["O", 0.9387, 0.5474, 0.7505], ["Zn", 0.2696, 0.934, 0.8161], ["Zn", 0.4408, 0.297, 0.883], ["O", 0.4547, 0.7589, 0.9131], ["Zn", 0.5022, 0.8406, 0.6319], ["O", 0.6812, 0.3453, 0.61], ["Zn", 0.4391, 0.4432, 0.7189], ["O", 0.5039, 0.857, 0.8534], ["O", 0.3335, 0.6767, 0.6096], ["Zn", 0.8538, 0.2055, 0.6832], ["O", 0.6515, 0.3291, 0.9647], ["O", 0.163, 0.8305, 0.9648], ["Zn", 0.139, 0.2819, 0.8889], ["Zn", 0.0972, 0.6862, 0.8737], ["O", 0.4864, 0.0535, 0.8061], ["O", 0.2491, 0.4324, 0.9147], ["Sc", 0.1406, 0.491, 0.9443], ["O", 0.3319, 0.3628, 0.6855], ["O", 0.7387, 0.6435, 0.8114], ["Zn", 0.8621, 0.0615, 0.8673], ["Zn", 0.2875, 0.6078, 0.8944], ["O", 0.1746, 0.2151, 0.76], ["Zn", 0.329, 0.8437, 0.9376], ["Zn", 0.4988, 0.0014, 0.6864], ["Zn", 0.1322, 0.127, 0.8371], ["O", 0.8296, 0.6731, 0.61], ["O", 0.2377, 0.8815, 0.856], ["O", 0.4858, 0.3881, 0.7915], ["O", 0.2389, 0.1888, 0.8746], ["Zn", 0.8381, 0.5051, 0.6341], ["O", 0.861, 0.8611, 0.6622], ["O", 0.9672, 0.2617, 0.8753], ["Zn", 0.1518, 0.3555, 0.6831], ["O", 0.8336, 0.6608, 0.966], ["Zn", 0.3278, 0.1849, 0.6784], ["Zn", 0.0047, 0.8367, 0.6329], ["Zn", 0.3374, 0.346, 0.9434], ["O", 0.0064, 0.1921, 0.6575], ["Zn", 0.2019, 0.0639, 0.7682], ["O", 0.2318, 0.9034, 0.7698], ["O", 0.7783, 0.9978, 0.828], ["O", 0.5697, 0.8098, 0.7176], ["O", 0.5378, 0.8545, 0.7751], ["Sc", 0.03, 0.9797, 0.6936], ["Zn", 0.978, 0.4698, 0.7824], ["Zn", 0.0782, 0.5184, 0.7292], ["O", 0.0058, 0.5002, 0.6099], ["O", 0.2559, 0.695, 0.7195], ["O", 0.7956, 0.608, 0.9129], ["O", 0.1734, 0.3378, 0.6099], ["Zn", 0.9178, 0.1435, 0.8019], ["Zn", 0.8899, 0.6876, 0.7453], ["O", 0.1444, 0.6535, 0.9161], ["O", 0.4967, 0.5141, 0.6108], ["Zn", 0.3462, 0.5196, 0.6329], ["Zn", 0.4116, 0.7053, 0.7448], ["Zn", 0.5898, 0.9472, 0.8138], ["Zn", 0.8503, 0.5653, 0.8255], ["Sc", 0.8794, 0.806, 0.8897], ["O", 0.1748, 0.8418, 0.6098], ["O", 0.4245, 0.5328, 0.752], ["O", 0.165, 0.0292, 0.6575], ["Sc", 0.727, 0.91, 0.7476], ["O", 0.5007, 0.5166, 0.9648], ["O", 0.5735, 0.3706, 0.7189], ["O", 0.3173, 0.6582, 0.9656], ["O", 0.0053, 0.3281, 0.7108], ["O", 0.3915, 0.5499, 0.8156], ["Sc", 0.6902, 0.8563, 0.684], ["O", 0.0085, 0.6758, 0.6536], ["O", 0.6739, 0.8447, 0.6109], ["O", 0.9158, 0.4357, 0.8191], ["O", 0.669, 0.8389, 0.9656], ["O", 0.8373, 0.1646, 0.9641], ["O", 0.8666, 0.9913, 0.7129], ["Zn", 0.7136, 0.523, 0.8774], ["Zn", 0.4427, 0.1788, 0.7258], ["Zn", 0.4735, 0.2264, 0.8083], ["O", 0.1893, 0.5767, 0.8591], ["O", 0.5192, 0.7013, 0.6597], ["O", 0.9975, 0.9985, 0.6091], ["Zn", 0.7975, 0.8196, 0.8319], ["Zn", 0.9825, 0.6738, 0.9385], ["O", 0.5082, 0.0123, 0.6107], ["Zn", 0.6051, 0.81, 0.8851], ["O", 0.6822, 0.0262, 0.6675], ["Zn", 0.6101, 0.5733, 0.7734], ["O", 0.2526, 0.1038, 0.8107], ["O", 0.4872, 0.3332, 0.921], ["Zn", 0.8828, 0.6701, 0.6826], ["O", 0.8028, 0.3306, 0.6613], ["O", 0.9715, 0.955, 0.856], ["Zn", 0.1616, 0.1665, 0.6298], ["O", 0.7064, 0.5442, 0.6645], ["Zn", 0.646, 0.3574, 0.681], ["O", 0.3267, 0.1614, 0.6103], ["O", 0.1749, 0.3439, 0.9662], ["Zn", 0.504, 0.6918, 0.9469], ["Zn", 0.4944, 0.1661, 0.9418], ["Zn", 0.8469, 0.0117, 0.6332], ["O", 0.7605, 0.7453, 0.7565], ["Zn", 0.1418, 0.9912, 0.9477], ["O", 0.8417, 0.1071, 0.7663], ["Zn", 0.0137, 0.2266, 0.7441], ["O", 0.3167, 0.1608, 0.9646], ["O", 0.4816, 0.996, 0.9636], ["O", 0.5711, 0.3807, 0.8527], ["Zn", 0.8233, 0.0049, 0.9435], ["Zn", 0.171, 0.676, 0.6359], ["O", 0.0017, 0.7927, 0.7121], ["O", 0.7962, 0.9433, 0.9037], ["Zn", 0.3652, 0.6736, 0.8374], ["O", 0.9155, 0.6573, 0.8621], ["Sc", 0.2727, 0.3974, 0.784], ["Zn", 0.6586, 0.6488, 0.636], ["Zn", 0.5407, 0.515, 0.8289], ["Zn", 0.661, 0.1843, 0.634], ["Zn", 0.668, 0.497, 0.9436], ["Zn", 0.0354, 0.3889, 0.8426], ["O", 0.9878, 0.0025, 0.9656], ["O", 0.3833, 0.015, 0.9091], ["O", 0.1255, 0.4427, 0.7659], ["O", 0.2336, 0.0634, 0.7152], ["Zn", 0.2182, 0.8638, 0.7252], ["Zn", 0.342, 0.689, 0.6826], ["Zn", 0.4216, 0.9367, 0.8772], ["Zn", 0.4457, 0.9689, 0.7665], ["O", 0.8335, 0.1689, 0.6104]]}, "structure_after_r2scan": {"lattice_angstrom": [[9.228, 5.328, 0.0], [-9.228, 5.328, 0.0], [0.0, 0.0, 47.645]], "sites_fractional": [["Si", 0.0023, 0.5001, 0.5749], ["Si", 0.1698, 0.835, 0.575], ["Si", 0.0002, 0.999, 0.5744], ["Si", 0.1684, 0.3329, 0.5745], ["Si", 0.3339, 0.6681, 0.5746], ["Si", 0.3354, 0.1671, 0.5758], ["Si", 0.5008, 0.5013, 0.5758], ["Si", 0.6696, 0.8355, 0.5758], ["Si", 0.5029, 0.0028, 0.5754], ["Si", 0.6697, 0.3366, 0.5758], ["Si", 0.8329, 0.6671, 0.5753], ["Si", 0.8339, 0.1671, 0.5752], ["C", 0.1677, 0.6676, 0.5619], ["C", 0.3362, 0.0013, 0.5621], ["C", 0.168, 0.1663, 0.562], ["C", 0.3343, 0.5009, 0.5621], ["C", 0.5023, 0.8351, 0.5626], ["C", 0.5016, 0.3349, 0.5628], ["C", 0.6671, 0.6679, 0.5624], ["C", 0.8344, 0.001, 0.562], ["C", 0.6683, 0.1686, 0.5623], ["C", 0.8358, 0.502, 0.5622], ["C", 0.0012, 0.833, 0.5622], ["C", 0.0011, 0.333, 0.5621], ["Si", 0.1666, 0.6668, 0.5223], ["Si", 0.334, 0.0003, 0.5225], ["Si", 0.1669, 0.1665, 0.5224], ["Si", 0.3336, 0.5001, 0.5224], ["Si", 0.5005, 0.8337, 0.5226], ["Si", 0.5002, 0.3336, 0.5228], ["Si", 0.6665, 0.6668, 0.5226], ["Si", 0.8333, 0.0001, 0.5224], ["Si", 0.6668, 0.167, 0.5226], ["Si", 0.8337, 0.5004, 0.5226], ["Si", 0.0001, 0.833, 0.5224], ["Si", 0.9999, 0.333, 0.5224], ["C", 0.1667, 0.5, 0.5092], ["C", 0.3333, 0.8333, 0.5092], ["C", 0.1667, 1.0, 0.5092], ["C", 0.3333, 0.3333, 0.5092], ["C", 0.5, 0.6667, 0.5092], ["C", 0.5, 0.1667, 0.5092], ["C", 0.6667, 0.5, 0.5092], ["C", 0.8333, 0.8333, 0.5092], ["C", 0.6667, 1.0, 0.5092], ["C", 0.8333, 0.3333, 0.5092], ["C", 0.0, 0.6667, 0.5092], ["C", 0.0, 0.1667, 0.5092], ["Si", 0.1667, 0.5, 0.4695], ["Si", 0.3333, 0.8333, 0.4695], ["Si", 0.1667, 1.0, 0.4695], ["Si", 0.3333, 0.3333, 0.4695], ["Si", 0.5, 0.6667, 0.4695], ["Si", 0.5, 0.1667, 0.4695], ["Si", 0.6667, 0.5, 0.4695], ["Si", 0.8333, 0.8333, 0.4695], ["Si", 0.6667, 1.0, 0.4695], ["Si", 0.8333, 0.3333, 0.4695], ["Si", 0.0, 0.6667, 0.4695], ["Si", 0.0, 0.1667, 0.4695], ["C", 0.1667, 0.6667, 0.4562], ["C", 0.3333, 0.0, 0.4562], ["C", 0.1667, 0.1667, 0.4562], ["C", 0.3333, 0.5, 0.4562], ["C", 0.5, 0.8333, 0.4562], ["C", 0.5, 0.3333, 0.4562], ["C", 0.6667, 0.6667, 0.4562], ["C", 0.8333, 0.0, 0.4562], ["C", 0.6667, 0.1667, 0.4562], ["C", 0.8333, 0.5, 0.4562], ["C", 0.0, 0.8333, 0.4562], ["C", 0.0, 0.3333, 0.4562], ["Si", 0.1667, 0.6667, 0.4166], ["Si", 0.3333, 0.0, 0.4166], ["Si", 0.1667, 0.1667, 0.4166], ["Si", 0.3333, 0.5, 0.4166], ["Si", 0.5, 0.8333, 0.4166], ["Si", 0.5, 0.3333, 0.4166], ["Si", 0.6667, 0.6667, 0.4166], ["Si", 0.8333, 0.0, 0.4166], ["Si", 0.6667, 0.1667, 0.4166], ["Si", 0.8333, 0.5, 0.4166], ["Si", 0.0, 0.8333, 0.4166], ["Si", 0.0, 0.3333, 0.4166], ["C", 1.0, 0.5, 0.4035], ["C", 0.1667, 0.8333, 0.4035], ["C", 0.0, 0.0, 0.4035], ["C", 0.1667, 0.3333, 0.4035], ["C", 0.3333, 0.6667, 0.4035], ["C", 0.3333, 0.1667, 0.4035], ["C", 0.5, 0.5, 0.4035], ["C", 0.6667, 0.8333, 0.4035], ["C", 0.5, 1.0, 0.4035], ["C", 0.6667, 0.3333, 0.4035], ["C", 0.8333, 0.6667, 0.4035], ["C", 0.8333, 0.1667, 0.4035], ["Si", 1.0, 0.5, 0.3638], ["Si", 0.1667, 0.8333, 0.3638], ["Si", 0.0, 0.0, 0.3638], ["Si", 0.1667, 0.3333, 0.3638], ["Si", 0.3333, 0.6667, 0.3638], ["Si", 0.3333, 0.1667, 0.3638], ["Si", 0.5, 0.5, 0.3638], ["Si", 0.6667, 0.8333, 0.3638], ["Si", 0.5, 1.0, 0.3638], ["Si", 0.6667, 0.3333, 0.3638], ["Si", 0.8333, 0.6667, 0.3638], ["Si", 0.8333, 0.1667, 0.3638], ["C", 0.1667, 0.6667, 0.3506], ["C", 0.3333, 0.0, 0.3506], ["C", 0.1667, 0.1667, 0.3506], ["C", 0.3333, 0.5, 0.3506], ["C", 0.5, 0.8333, 0.3506], ["C", 0.5, 0.3333, 0.3506], ["C", 0.6667, 0.6667, 0.3506], ["C", 0.8333, 0.0, 0.3506], ["C", 0.6667, 0.1667, 0.3506], ["C", 0.8333, 0.5, 0.3506], ["C", 0.0, 0.8333, 0.3506], ["C", 0.0, 0.3333, 0.3506], ["H", 0.1667, 0.6667, 0.3281], ["H", 0.3333, 0.0, 0.3281], ["H", 0.1667, 0.1667, 0.3281], ["H", 0.3333, 0.5, 0.3281], ["H", 0.5, 0.8333, 0.3281], ["H", 0.5, 0.3333, 0.3281], ["H", 0.6667, 0.6667, 0.3281], ["H", 0.8333, 0.0, 0.3281], ["H", 0.6667, 0.1667, 0.3281], ["H", 0.8333, 0.5, 0.3281], ["H", 0.0, 0.8333, 0.3281], ["H", 0.0, 0.3333, 0.3281], ["Si", 0.9949, 0.4979, 0.0005], ["Si", 0.1643, 0.8303, 0.0005], ["Si", 0.995, 0.9987, 0.0001], ["Si", 0.1655, 0.3312, 0.001], ["Si", 0.3296, 0.664, 0.0008], ["Si", 0.3292, 0.1637, 0.0001], ["Si", 0.5005, 0.5022, 0.0003], ["Si", 0.6678, 0.8345, 0.0001], ["Si", 0.4976, 0.9977, 0.999], ["Si", 0.6648, 0.33, 0.9993], ["Si", 0.8321, 0.6652, 0.0001], ["Si", 0.8326, 0.1648, 0.9975], ["C", 0.164, 0.6646, 0.0134], ["C", 0.3314, 0.9984, 0.0129], ["C", 0.1641, 0.1643, 0.0133], ["C", 0.3329, 0.4995, 0.0135], ["C", 0.4977, 0.8313, 0.0125], ["C", 0.4974, 0.3323, 0.0123], ["C", 0.6662, 0.667, 0.0132], ["C", 0.8314, 0.0001, 0.0133], ["C", 0.6653, 0.1641, 0.0121], ["C", 0.8297, 0.4973, 0.0133], ["C", 0.999, 0.8328, 0.013], ["C", 0.998, 0.3321, 0.0126], ["Si", 0.1662, 0.6663, 0.053], ["Si", 0.333, 0.9998, 0.0527], ["Si", 0.1661, 0.166, 0.0529], ["Si", 0.3335, 0.5001, 0.053], ["Si", 0.4997, 0.8332, 0.0526], ["Si", 0.4995, 0.3331, 0.0525], ["Si", 0.6667, 0.6667, 0.0528], ["Si", 0.8329, 0.0002, 0.0526], ["Si", 0.6667, 0.1661, 0.0521], ["Si", 0.8325, 0.4991, 0.0528], ["Si", 0.9998, 0.8333, 0.0527], ["Si", 0.999, 0.3326, 0.0525], ["C", 0.1667, 0.5, 0.0659], ["C", 0.3333, 0.8333, 0.0659], ["C", 0.1667, 1.0, 0.0659], ["C", 0.3333, 0.3333, 0.0659], ["C", 0.5, 0.6667, 0.0659], ["C", 0.5, 0.1667, 0.0659], ["C", 0.6667, 0.5, 0.0659], ["C", 0.8333, 0.8333, 0.0659], ["C", 0.6667, 1.0, 0.0659], ["C", 0.8333, 0.3333, 0.0659], ["C", 0.0, 0.6667, 0.0659], ["C", 0.0, 0.1667, 0.0659], ["Si", 0.1667, 0.5, 0.1057], ["Si", 0.3333, 0.8333, 0.1057], ["Si", 0.1667, 1.0, 0.1057], ["Si", 0.3333, 0.3333, 0.1057], ["Si", 0.5, 0.6667, 0.1057], ["Si", 0.5, 0.1667, 0.1057], ["Si", 0.6667, 0.5, 0.1057], ["Si", 0.8333, 0.8333, 0.1057], ["Si", 0.6667, 1.0, 0.1057], ["Si", 0.8333, 0.3333, 0.1057], ["Si", 0.0, 0.6667, 0.1057], ["Si", 0.0, 0.1667, 0.1057], ["C", 0.1667, 0.6667, 0.1189], ["C", 0.3333, 0.0, 0.1189], ["C", 0.1667, 0.1667, 0.1189], ["C", 0.3333, 0.5, 0.1189], ["C", 0.5, 0.8333, 0.1189], ["C", 0.5, 0.3333, 0.1189], ["C", 0.6667, 0.6667, 0.1189], ["C", 0.8333, 0.0, 0.1189], ["C", 0.6667, 0.1667, 0.1189], ["C", 0.8333, 0.5, 0.1189], ["C", 0.0, 0.8333, 0.1189], ["C", 0.0, 0.3333, 0.1189], ["Si", 0.1667, 0.6667, 0.1586], ["Si", 0.3333, 0.0, 0.1586], ["Si", 0.1667, 0.1667, 0.1586], ["Si", 0.3333, 0.5, 0.1586], ["Si", 0.5, 0.8333, 0.1586], ["Si", 0.5, 0.3333, 0.1586], ["Si", 0.6667, 0.6667, 0.1586], ["Si", 0.8333, 0.0, 0.1586], ["Si", 0.6667, 0.1667, 0.1586], ["Si", 0.8333, 0.5, 0.1586], ["Si", 0.0, 0.8333, 0.1586], ["Si", 0.0, 0.3333, 0.1586], ["C", 1.0, 0.5, 0.1716], ["C", 0.1667, 0.8333, 0.1716], ["C", 0.0, 0.0, 0.1716], ["C", 0.1667, 0.3333, 0.1716], ["C", 0.3333, 0.6667, 0.1716], ["C", 0.3333, 0.1667, 0.1716], ["C", 0.5, 0.5, 0.1716], ["C", 0.6667, 0.8333, 0.1716], ["C", 0.5, 1.0, 0.1716], ["C", 0.6667, 0.3333, 0.1716], ["C", 0.8333, 0.6667, 0.1716], ["C", 0.8333, 0.1667, 0.1716], ["Si", 1.0, 0.5, 0.2114], ["Si", 0.1667, 0.8333, 0.2114], ["Si", 0.0, 0.0, 0.2114], ["Si", 0.1667, 0.3333, 0.2114], ["Si", 0.3333, 0.6667, 0.2114], ["Si", 0.3333, 0.1667, 0.2114], ["Si", 0.5, 0.5, 0.2114], ["Si", 0.6667, 0.8333, 0.2114], ["Si", 0.5, 1.0, 0.2114], ["Si", 0.6667, 0.3333, 0.2114], ["Si", 0.8333, 0.6667, 0.2114], ["Si", 0.8333, 0.1667, 0.2114], ["C", 0.1667, 0.6667, 0.2246], ["C", 0.3333, 0.0, 0.2246], ["C", 0.1667, 0.1667, 0.2246], ["C", 0.3333, 0.5, 0.2246], ["C", 0.5, 0.8333, 0.2246], ["C", 0.5, 0.3333, 0.2246], ["C", 0.6667, 0.6667, 0.2246], ["C", 0.8333, 0.0, 0.2246], ["C", 0.6667, 0.1667, 0.2246], ["C", 0.8333, 0.5, 0.2246], ["C", 0.0, 0.8333, 0.2246], ["C", 0.0, 0.3333, 0.2246], ["H", 0.1667, 0.6667, 0.2471], ["H", 0.3333, 0.0, 0.2471], ["H", 0.1667, 0.1667, 0.2471], ["H", 0.3333, 0.5, 0.2471], ["H", 0.5, 0.8333, 0.2471], ["H", 0.5, 0.3333, 0.2471], ["H", 0.6667, 0.6667, 0.2471], ["H", 0.8333, 0.0, 0.2471], ["H", 0.6667, 0.1667, 0.2471], ["H", 0.8333, 0.5, 0.2471], ["H", 0.0, 0.8333, 0.2471], ["H", 0.0, 0.3333, 0.2471], ["O", 0.7014, 0.6814, 0.8661], ["O", 0.3642, 0.8399, 0.6588], ["O", 0.4701, 0.9861, 0.725], ["O", 0.2048, 0.5081, 0.6576], ["Zn", 0.2418, 0.9928, 0.889], ["O", 0.5017, 0.15, 0.6646], ["Zn", 0.004, 0.3375, 0.6318], ["O", 0.9987, 0.505, 0.9658], ["O", 0.0813, 0.8899, 0.9138], ["Zn", 0.336, 0.0009, 0.6333], ["O", 0.1207, 0.2576, 0.8182], ["O", 0.9672, 0.5293, 0.752], ["Zn", 0.3106, 0.9341, 0.8254], ["Zn", 0.4629, 0.2922, 0.8835], ["O", 0.4741, 0.7453, 0.9108], ["Zn", 0.5048, 0.8301, 0.631], ["O", 0.6816, 0.343, 0.6099], ["Zn", 0.4644, 0.4316, 0.7169], ["O", 0.5254, 0.8397, 0.8534], ["O", 0.3335, 0.6708, 0.6093], ["Zn", 0.8657, 0.1987, 0.6831], ["O", 0.659, 0.3271, 0.965], ["O", 0.1625, 0.8249, 0.9653], ["Zn", 0.1526, 0.2592, 0.8896], ["Zn", 0.1168, 0.6669, 0.876], ["O", 0.4969, 0.0225, 0.8049], ["O", 0.252, 0.412, 0.9154], ["Sc", 0.1425, 0.48, 0.9445], ["O", 0.3463, 0.3547, 0.6848], ["O", 0.7617, 0.6224, 0.8114], ["Zn", 0.8776, 0.0421, 0.8657], ["Zn", 0.3032, 0.5871, 0.8951], ["O", 0.1719, 0.1874, 0.7623], ["Zn", 0.3279, 0.8363, 0.941], ["Zn", 0.509, 0.9884, 0.6846], ["Zn", 0.1558, 0.1106, 0.8371], ["O", 0.8278, 0.6676, 0.61], ["O", 0.2652, 0.8646, 0.8618], ["O", 0.5096, 0.3639, 0.7915], ["O", 0.2608, 0.1751, 0.8746], ["Zn", 0.8425, 0.501, 0.6326], ["O", 0.872, 0.8459, 0.6637], ["O", 0.9838, 0.2412, 0.8745], ["Zn", 0.1634, 0.3418, 0.682], ["O", 0.8322, 0.6602, 0.9662], ["Zn", 0.3409, 0.176, 0.6774], ["Zn", 0.0041, 0.8284, 0.632], ["Zn", 0.3451, 0.3395, 0.9444], ["O", 0.0122, 0.1838, 0.6564], ["Zn", 0.2076, 0.0367, 0.7683], ["O", 0.2359, 0.8785, 0.7639], ["O", 0.7989, 0.9771, 0.8264], ["O", 0.5858, 0.7737, 0.7194], ["O", 0.5446, 0.8244, 0.7754], ["Sc", 0.0459, 0.9585, 0.6933], ["Zn", 0.0436, 0.4879, 0.7843], ["Zn", 0.098, 0.4932, 0.7297], ["O", 0.0079, 0.4963, 0.6095], ["O", 0.2719, 0.6703, 0.7178], ["O", 0.8193, 0.5996, 0.9137], ["O", 0.1711, 0.331, 0.6094], ["Zn", 0.9452, 0.1278, 0.8003], ["Zn", 0.9264, 0.6756, 0.7466], ["O", 0.1643, 0.6445, 0.9162], ["O", 0.4972, 0.5083, 0.6104], ["Zn", 0.3391, 0.5049, 0.6302], ["Zn", 0.4114, 0.6618, 0.7459], ["Zn", 0.6101, 0.9258, 0.813], ["Zn", 0.8791, 0.5518, 0.8258], ["Sc", 0.9052, 0.7991, 0.8898], ["O", 0.1751, 0.8374, 0.6096], ["O", 0.454, 0.5045, 0.7521], ["O", 0.1748, 0.0216, 0.6569], ["Sc", 0.7335, 0.8751, 0.7497], ["O", 0.5037, 0.5129, 0.9648], ["O", 0.5879, 0.346, 0.718], ["O", 0.3202, 0.6553, 0.9652], ["O", 0.0201, 0.3033, 0.7119], ["O", 0.4148, 0.5214, 0.8174], ["Sc", 0.7026, 0.8404, 0.6851], ["O", 0.0107, 0.667, 0.6527], ["O", 0.6758, 0.8442, 0.6107], ["O", 0.9536, 0.4309, 0.8188], ["O", 0.6712, 0.8381, 0.9656], ["O", 0.8402, 0.1619, 0.9637], ["O", 0.8892, 0.9755, 0.715], ["Zn", 0.7448, 0.5108, 0.8785], ["Zn", 0.4539, 0.1545, 0.7252], ["Zn", 0.491, 0.1948, 0.8028], ["O", 0.213, 0.5613, 0.8592], ["O", 0.5329, 0.6969, 0.6597], ["O", 0.9957, 0.993, 0.6092], ["Zn", 0.8191, 0.7999, 0.8314], ["Zn", 0.9863, 0.6638, 0.9417], ["O", 0.5082, 0.0065, 0.6105], ["Zn", 0.6283, 0.7876, 0.8849], ["O", 0.6982, 0.014, 0.6697], ["Zn", 0.6372, 0.5486, 0.7731], ["O", 0.2688, 0.0742, 0.8103], ["O", 0.4985, 0.3294, 0.9216], ["Zn", 0.8872, 0.6546, 0.6826], ["O", 0.8147, 0.3203, 0.6602], ["O", 0.9912, 0.9387, 0.8551], ["Zn", 0.1615, 0.1582, 0.6295], ["O", 0.709, 0.5297, 0.6649], ["Zn", 0.659, 0.3429, 0.6802], ["O", 0.3279, 0.1591, 0.61], ["O", 0.178, 0.3398, 0.9667], ["Zn", 0.5082, 0.688, 0.9476], ["Zn", 0.506, 0.1622, 0.943], ["Zn", 0.845, 0.0078, 0.6327], ["O", 0.7876, 0.7239, 0.757], ["Zn", 0.1444, 0.9882, 0.9487], ["O", 0.8499, 0.0768, 0.7666], ["Zn", 0.0083, 0.1588, 0.7391], ["O", 0.3209, 0.1574, 0.9647], ["O", 0.4847, 0.9911, 0.9647], ["O", 0.602, 0.3666, 0.855], ["Zn", 0.8283, 0.0, 0.9435], ["Zn", 0.1752, 0.6707, 0.6358], ["O", 0.0189, 0.772, 0.7112], ["O", 0.8149, 0.9316, 0.9033], ["Zn", 0.3929, 0.6519, 0.8382], ["O", 0.9413, 0.6447, 0.8624], ["Sc", 0.2985, 0.3803, 0.7841], ["Zn", 0.6553, 0.6308, 0.6364], ["Zn", 0.567, 0.4888, 0.8294], ["Zn", 0.6633, 0.1805, 0.6324], ["Zn", 0.6754, 0.4938, 0.9438], ["Zn", 0.0615, 0.3729, 0.8429], ["O", 0.9906, 0.0001, 0.9657], ["O", 0.4085, 0.0045, 0.9113], ["O", 0.2048, 0.4887, 0.7676], ["O", 0.2488, 0.0527, 0.7135], ["Zn", 0.2332, 0.8406, 0.7224], ["Zn", 0.3549, 0.6721, 0.6812], ["Zn", 0.4471, 0.904, 0.8827], ["Zn", 0.4405, 0.9245, 0.7652], ["O", 0.833, 0.1658, 0.6102]]}, "definitions": "The barrier for holes is the channel's valence edge less the insulator's, and that for electrons is the insulator's conduction edge less the channel's. By our own rule, the glass's valence edge passes over one filled level for every 20 anions, which in oxides usually puts it 0.2 to 0.7 eV under the highest, and with nitrogen can put it further. Its conduction edge passes over up to as many empty levels that are spread over fewer than ten atoms.", "run_times": ["r²SCAN and HSE06 on the channel's crystal (8 atoms): 8 s on 16 vCPUs (Intel Xeon).", "melt, quench and vibrations of the glass with PET-MAD, 6 runs (131 atoms): 2,087 to 3,070 s each on 4 vCPUs (AMD EPYC).", "r²SCAN relaxation of the glass in the DFT code, 6 runs (131 atoms): 145 to 1,230 s each on 16 vCPUs (AMD EPYC, Intel Xeon).", "levels of the glass in the DFT code, once with HSE06 and twice with dielectric-dependent PBE0, 6 runs (131 atoms): 496 to 3,375 s each on 16 vCPUs (AMD EPYC, Intel Xeon).", "melt and quench of the insulator on the channel with PET-MAD, 10 runs (307 atoms): 758 to 4,069 s each on 16 vCPUs (AMD EPYC, Intel Xeon).", "r²SCAN relaxation of the stack in the DFT code, 10 runs (403 atoms): 287 to 671 s each on 16 vCPUs (AMD EPYC, Intel Xeon)."]}